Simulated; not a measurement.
{"formula": "MgCdSeS", "space_group": "R3m", "property": "surface energy and band edges", "of": {"face": "(0 1 -1 5)", "terminations": ["Se, with Cd at 0.22 Å beneath it as cut", "Mg, with S at 0.45 Å beneath it as cut"]}, "method": {"name": "r²SCAN+rVV10 on a slab", "program": "dft"}, "notes": ["The cut breaks 2.7 Cd–S (2.54 Å), 2.7 Cd–Se (2.61 Å) and 2.7 Mg–S (2.49 Å) bonds per nm², for the two new faces together.", "The slab's two sides differ, so its energy and stress are their means, and any pair of numbers is in the order of the terminations.", "The slab is bare and stoichiometric. A learned potential (PET-OMat) chose its cut.", "The remaining notes are on the crystal's structure and ground state.", "The gap in r²SCAN+rVV10 is typically 20 to 30% too narrow, by our tests."], "caution": "Some of these results are doubtful; see the notes after them.", "values": {"mean_surface_energy_J_per_m2": null, "ionisation_energy_eV": null, "electron_affinity_eV": null}, "structure": {"cell": {"a": 4.15, "c": 20.441}, "sites": [["Mg", "3a", 0, 0, 0], ["Cd", "3a", 0, 0, 0.4907], ["Se", "3a", 0, 0, 0.8745], ["S", "3a", 0, 0, 0.3667]], "relaxed_in": "r²SCAN+rVV10", "starting_structure": "a calculated one from the Alexandria database", "slab": {"atoms": 32, "thickness_A": 21.6, "surface_cell": {"a": 4.15, "b": 9.31, "gamma": 77.1}}}, "ground_state": {"method": "r²SCAN+rVV10", "program": "dft", "energy_above_hull_meV_per_atom": 68, "magnetic_order": "none"}, "notes_on_the_results": {"notes": ["As cut, the slab seems to have an electric field inside, from a polar cut or from charge that passes between its sides, and it wasn't relaxed. Another termination of this face needn't have one. Such a field tilts a slab's levels, and makes its energy depend on its thickness. So its figures are unreliable, and none is given as a value."], "on_the_method": {"known_error": "None applies, since it gives no value."}}, "run_times": {"this_property": ["The learned potential PET-OMat, first guess at the structure, which DFT may not use (4 atoms): 8 s on 4 vCPUs (AMD EPYC).", "The learned potential PET-OMat, screening and relaxations of candidate slabs, 5 runs (at most 128 atoms): from 32 s (1 face) to 2.1 min (12 faces) on 16 vCPUs (Intel Xeon), summing to 5.3 min.", "r²SCAN+rVV10 relaxation in a fixed cell, 4 runs (cell with vacuum): from 13 s (28 atoms, 8 k-points, 6 steps) to 60 s (40 atoms, 9 k-points, 5 steps) on 16 vCPUs, summing to 1.9 min.", "r²SCAN+rVV10 single point, 13 runs (cell with vacuum): from 12 s (28 atoms, 9 k-points) to 4.2 min (40 atoms, 64 k-points) on 16 vCPUs, summing to 17 min.", "r²SCAN+rVV10 single point, 10 runs: from 10 s (4 atoms, 117 k-points) to 2.9 min (4 atoms, 2,112 k-points) on 4 vCPUs (Intel Xeon), summing to 8.9 min.", "r²SCAN+rVV10 single point with band energies, 2 runs (cell with vacuum): 22 s (28 atoms, 15 k-points, bands at 26 k-points) and 31 s (40 atoms, 9 k-points, bands at 20 k-points) on 16 vCPUs (AMD EPYC).", "r²SCAN+rVV10 single point with band energies, 2 runs (4 atoms, bands at 1 k-point): 7 s (64 k-points) and 8 s (108 k-points) on 4 vCPUs (Intel Xeon).", "HSE06 single point, 3 runs: from 8 s (4 atoms, 108 k-points) to 49 s (28 atoms, 4 k-points, cell with vacuum) on 16 vCPUs, summing to 79 s.", "Together these used 7.7 vCPU-hours.", "These runs were for 7 cuts of its faces together."]}}